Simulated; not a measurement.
{"formula": "Y2GeO5", "space_group": "P2_1/c", "property": "refractive index and optical absorption", "method": {"name": "r²SCAN by independent particles, moved to HSE06's gap, without excitons, local fields, phonons or spin–orbit coupling", "program": "dft", "known_error": "In our tests on 54 crystals with direct gaps over 1.2 eV, it missed the refractive index measured below the gap by 3% on average, while Abbe numbers were about a quarter too high, and absorption near the edge was often only half the measured."}, "notes": ["The remaining notes are on the crystal's structure and ground state.", "The gap in r²SCAN is typically 20 to 30% too narrow, by our tests."], "values": {"refractive_index_at_long_wavelengths": 1.85, "electronic_permittivity": 3.4, "refractive_index_at_589_nm": 1.87, "refractive_index_at_589_nm_by_polarisation": {"at 30° from c": 1.84, "at 40° from a": 1.88, "along b": 1.89}, "birefringence_at_long_wavelengths": 0.044, "birefringence_at_589_nm": 0.045, "abbe_number": 50, "onset_of_direct_absorption_at_1_per_μm_eV": 5.83, "onset_above_band_gap_eV": 0.12, "onset_of_direct_absorption_at_10_per_μm_eV": 6.76, "direct_absorption_at_589_nm_per_μm": 0, "efficiency_of_an_ideal_solar_cell_0.5_μm_thick_by_direct_absorption_percent": 0.0}, "measured": ["Measured on Y2GeO5 (phase not stated): refractive index 1.848."], "structure": {"cell": {"a": 9.33, "b": 6.914, "c": 6.77, "beta": 99.67}, "sites": [["Y", "4e", 0.0303, 0.1193, 0.2299], ["Y", "4e", 0.3496, 0.142, 0.9911], ["Ge", "4e", 0.2993, 0.6009, 0.9911], ["O", "4e", 0.105, 0.1206, 0.918], ["O", "4e", 0.1092, 0.6462, 0.9743], ["O", "4e", 0.2817, 0.0673, 0.2877], ["O", "4e", 0.3617, 0.0717, 0.6724], ["O", "4e", 0.4017, 0.691, 0.4921]], "relaxed_in": "r²SCAN", "starting_structure": "a calculated one from the Alexandria database"}, "ground_state": {"method": "r²SCAN", "program": "dft", "energy_above_hull_meV_per_atom": 0, "magnetic_order": "none"}, "notes_on_the_results": {"notes": ["Every transition is moved up by 1.10 eV, which makes the least direct gap 5.73 eV, as in HSE06. That is also its band gap, to within 0.02 eV.", "The transition across r²SCAN's least direct gap, at Γ, is allowed: its Kane energy 2|p|²/m is 1.45 eV, as a mean over polarisations.", "Some polarisation reaches 1 per μm at 5.74 eV, and at 6.05 eV all of them do, a spread of 0.31 eV. The first polarisation lies nearly perpendicular to the ab plane and the last at 3° from a, 90° apart.", "Up to 13 eV, the mean ε₂, smoothed, has a peak of 4.9 at 10.5 eV.", "The onsets share the error of HSE06's gap. In our tests on crystals other than halides to which it gave 4 to 6 eV, HSE06 missed 14 measured band gaps by 0.4 eV on average, nearly always too narrow, and 28 edges of absorption by as much, either way."]}, "run_times": {"this_property": ["HSE06 single point with band energies (32 atoms, 12 k-points, bands at 7 k-points): 35 s on 16 vCPUs (AMD EPYC).", "r²SCAN single point with independent-particle optics (32 atoms, 36 k-points, 134 empty bands): 18 min on 4 vCPUs (AMD EPYC).", "r²SCAN single point with independent-particle optics (32 atoms, 36 k-points, 1 k-point for the optics, 100 empty bands): 15 s on 16 vCPUs (AMD EPYC).", "Together these used 86 vCPU-minutes."]}}